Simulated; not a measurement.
{"formula": "Pb2TmSbO6", "space_group": "C2/m", "property": "Mössbauer parameters", "of": {"nucleus": "121Sb"}, "method": {"name": "r²SCAN", "program": "our DFT code", "known_error": "In our tests its isomer shifts missed 16 measured ones by 0.5 mm/s on average, and its quadrupole couplings missed 83 measured ones of various elements, three of them Sb's, by 10% in the median."}, "notes": ["The parameters are for atoms at rest. Velocities are for the γ ray of 37.13 keV. The coupling is eQVzz, for the ground level's tabulated quadrupole moment Q of −543 mb (Stone, IAEA, INDC(NDS)-0833, 2021).", "The isomer shift is against InSb, from the density at the nucleus by a straight line that is fitted to the measured shifts of 16 sites. In our tests that line put InSb itself at +0.47 mm/s, and not at zero. How well it ranks similar crystals hasn't been tested. Any hyperfine field from the 4f moments of Tm is left out.", "Spin–orbit coupling is left out, which can move the gradients at and beside Pb and Sb. In our tests it moved some heavy elements' by next to nothing, and Bi's in Bi₂Se₃ by over half.", "The remaining notes are on the crystal's structure and ground state.", "A real form can lie above another if it is made at high pressure or temperature. DFT can also misrank two forms, as r²SCAN puts rutile above anatase, and hcp Co above bcc.", "Tm is calculated as trivalent, with its 4f electrons held in the core, so their moment and levels are left out. Its PAW file is pslibrary's, regenerated with an added f projector that was set by agreement with VASP.", "Tm's empty 4f level may really lie below the conduction band, and narrow the gap.", "The gap in r²SCAN is usually too narrow, unless a real 4f level lies inside it.", "With spin–orbit coupling a gap in r²SCAN is usually too narrow, so it needn't be nearer the real one than the gap without.", "The ground state's values with spin–orbit coupling are our DFT code's without it, plus the changes that VASP finds in r²SCAN, since our DFT code can't add it with our PAW files that hold 4f electrons in the core."], "caution": "The crystal's structure or ground state is in some doubt; see the notes after the results.", "values": {"sites": {"Sb": {"isomer_shift_mm_per_s": 8.42, "quadrupole_coupling_mm_per_s": 1.58, "Vzz_1e21_V_per_m2": -3.61, "asymmetry": 0.22, "Vzz_axis": "towards a neighbouring O"}}}, "structure": {"cell": {"a": 10.004, "b": 5.821, "c": 5.889, "beta": 125.11}, "sites": [["Pb", "4i", 0.2466, 0, 0.7281], ["Tm", "2a", 0, 0, 0], ["Sb", "2d", 0, 0.5, 0.5], ["O", "4i", 0.264, 0, 0.1956], ["O", "8j", 0.0431, 0.2593, 0.3083]], "relaxed_in": "r²SCAN", "starting_structure": "a calculated one from the Materials Project"}, "ground_state": {"method": "r²SCAN", "program": "our DFT code", "energy_above_hull_meV_per_atom": 24, "magnetic_order_without_4f_moments": "none"}, "notes_on_the_results": {"notes": ["By Löwdin's projections, Sb's valence shell holds 0.98 s and 1.80 p electrons, of which the p orbital along the axis of Vzz holds 0.60 electrons, and the two across it 0.60 each on average. These counts move charge from anions to cations, so they compare only between sites with like neighbours, and to about 0.03 electron. In our tests an imbalance of under 0.2 electron followed the gradient poorly. In a few test crystals an s electron was worth about −19 mm/s of shift, and a p electron +1.", "The remaining notes are on the crystal's structure and ground state.", "Another structure of this formula, one from the Materials Project in space group C2/c, lies 7 meV per atom below the crystal.", "The ground state's band edges weren't searched for again with spin–orbit coupling, so its gap with that may be too wide."]}, "run_times": {"this_property": ["Our DFT code, r²SCAN single point with electric field gradients (10 atoms, 300 k-points): 17 s on 4 vCPUs (AMD EPYC).", "Our DFT code, r²SCAN single point (10 atoms, 300 k-points): 23 s on 4 vCPUs (AMD EPYC).", "Together these used 2.7 vCPU-minutes."]}}